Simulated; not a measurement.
{"formula": "Y6GaSe2S3", "space_group": "C2/m", "property": "relaxed structure and formation energy", "method": {"name": "r²SCAN", "program": "dft", "known_error": "On compounds other than oxides and halides in our tests, it missed measured formation enthalpies by 0.06 eV per atom and volumes by 1.6% on average. Its competing phases and elements may have used any of our builds. Put on one zero, their energies agreed within 0.13 meV per atom in nine of ten, but about one magnetic run in fifty ended in another state."}, "notes": ["A learned potential took the relaxation's first steps, and DFT finished it. No distortion of lower symmetry was looked for, except any that an order of spins or orbitals brings, so the crystal may be unstable against one.", "The hull is built from a list of measured and predicted phases of these elements, in the same method. Most of those were relaxed by a learned potential and then loosely by DFT, which in a few left the potential's cell as it was.", "In our tests the cohesive energies of 22 transition metals missed by 0.4 eV per atom on average, and a compound carries its elements' errors in proportion.", "The states at the Fermi level are averaged over about 0.1 eV.", "A label such as Y1 counts that element's sites, in the structure's order.", "Our list of phases has no other structure of this formula, so none was compared."], "values": {"formation_energy_eV_per_atom": -1.963, "energy_above_hull_meV_per_atom": 10, "cohesive_energy_eV_per_atom": 5.42, "band_gap_eV": 0.0, "states_at_fermi_level_per_eV_per_atom": 0.34, "unenhanced_sommerfeld_coefficient_mJ_per_K2_per_mol_of_atoms": 0.81, "density_g_per_cm3": 5.17, "volume_Å3_per_atom": 22.94, "magnetic_order": "none", "dimensions_of_bonding": 3, "is_polar": false, "nearest_neighbours_Å": {"Y–S": 2.78, "Y–Ga": 2.81, "Y–Se": 2.9}, "neighbours": {"Y1": "1 Ga at 2.81 Å, 3 S (2 at 2.81 and 1 at 2.88 Å) and 2 Se at 2.90 Å", "Y2": "3 S (1 at 2.78, 1 at 2.79 and 1 at 2.84 Å), 1 Ga at 2.81 Å and 2 Se at 2.90 Å", "Ga": "6 Y at 2.81 Å [octahedron]", "Se": "6 Y at 2.90 Å", "S1": "6 Y (4 at 2.78 and 2 at 2.88 Å)", "S2": "6 Y (2 at 2.79, 2 at 2.81 and 2 at 2.84 Å)"}, "shortest_distances_of_other_pairs_Å": {"Y–Y": 3.84}, "lowest_mixture_of_other_formulas": [{"formula": "Y5GaS4", "space_group": "I4/m", "share_of_atoms": 0.417, "formation_energy_eV_per_atom": -1.998, "structure_is_from": "Alexandria"}, {"formula": "Y5GaSe4", "space_group": "I4/m", "share_of_atoms": 0.417, "formation_energy_eV_per_atom": -1.832, "structure_is_from": "Alexandria"}, {"formula": "YS", "space_group": "Fm-3m", "share_of_atoms": 0.167, "formation_energy_eV_per_atom": -2.264, "structure_is_from": "the Materials Project"}], "energy_above_that_mixture_meV_per_atom": 10}, "structure": {"cell": {"a": 6.991, "b": 12.072, "c": 6.927, "beta": 109.63}, "sites": [["Y", "4i", 0.236, 0, 0.7424], ["Y", "8j", 0.247, 0.1613, 0.2571], ["Ga", "2a", 0, 0, 0], ["Se", "4g", 0, 0.3339, 0], ["S", "2d", 0, 0.5, 0.5], ["S", "4h", 0, 0.1703, 0.5]], "relaxed_in": "r²SCAN", "before_relaxation": {"source": "a calculated one from the Alexandria database", "space_group": "C2/m", "cell": {"a": 7.005, "b": 12.079, "c": 6.945, "beta": 109.52}, "sites": [["Y", "4i", 0.2378, 0, 0.7409], ["Y", "8j", 0.2484, 0.1624, 0.259], ["Ga", "2a", 0, 0, 0], ["Se", "4g", 0, 0.3337, 0], ["S", "2d", 0, 0.5, 0.5], ["S", "4h", 0, 0.1698, 0.5]]}}, "notes_on_the_results": {"notes": ["Through its 2 Se and 3 S, each Y shares edges with 8 Y, and corners with 9 Y (Y–S/Se–Y 88 to 180°). That count leaves out Ga.", "The formation energy is relative to hcp Y (ferromagnetic in r²SCAN, unlike the real metal; the moments lower that metal by about 40 meV per Y atom), α-Ga, trigonal Se and orthorhombic S₈.", "No lower state came from starting with parallel spins."]}, "run_times": {"relaxation_and_ground_state": ["The learned potential PET-MAD, first guess at the structure, which DFT may not use (12 atoms): 16 s on 4 vCPUs (AMD EPYC).", "r²SCAN single point, 2 runs (12 atoms): 16 s (5×5×5 k-mesh, light settings) and 17 s (36 k-points, spin-polarised) on 4 vCPUs (AMD EPYC).", "r²SCAN single point, 3 runs (12 atoms): from 9 s (5×5×5 k-mesh, spin-polarised, light settings) to 10 s (288 k-points) on 16 vCPUs (AMD EPYC), summing to 29 s.", "r²SCAN relaxation (12 atoms, 135 k-points, 5 steps): 13 s on 16 vCPUs (AMD EPYC).", "r²SCAN single point with band energies (12 atoms, 192 k-points, bands at 244 k-points): 18 s on 16 vCPUs (AMD EPYC).", "Together these used 19 vCPU-minutes."]}}